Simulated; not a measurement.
{"formula": "BaAu2SbAs", "space_group": "P2_1/m", "property": "Mössbauer parameters", "of": {"nucleus": "197Au"}, "method": {"name": "r²SCAN+rVV10", "program": "dft", "known_error": "Those of linear gold(I) were 11 to 38% too small, and those of square-planar gold(III) up to 1.9 mm/s off, most of all where the measured one is near zero."}, "notes": ["Spin–orbit coupling is left out, which can move the gradients at and beside Au and Sb. In our tests it moved some heavy elements' by next to nothing, and Bi's in Bi₂Se₃ by over half."], "caution": "Some of these results are doubtful; see the notes after them.", "structure": {"cell": {"a": 4.886, "b": 4.757, "c": 10.537, "beta": 91.39}, "sites": [["Ba", "2e", 0.2377, 0.25, 0.2618], ["Au", "2e", 0.2527, 0.25, 0.6066], ["Au", "2e", 0.8121, 0.25, 0.0018], ["Sb", "2e", 0.3048, 0.25, 0.869], ["As", "2e", 0.7495, 0.25, 0.5012]], "relaxed_in": "r²SCAN+rVV10", "starting_structure": "a calculated one from the Open Quantum Materials Database"}, "values": {"sites": {"Au1": {"isomer_shift_mm_per_s": null, "quadrupole_splitting_mm_per_s": 0.42, "Vzz_1e21_V_per_m2": 3.97, "asymmetry": 0.19, "Vzz_axis": "along a"}, "Au2": {"isomer_shift_mm_per_s": null, "quadrupole_splitting_mm_per_s": 0.32, "Vzz_1e21_V_per_m2": 3.06, "asymmetry": 0.02, "Vzz_axis": "at 64° to its shortest bond (to Sb)"}}}, "ground_state": {"method": "r²SCAN+rVV10", "program": "dft", "energy_above_hull_meV_per_atom": 0, "magnetic_order": "none"}, "notes_on_the_results": {"notes": ["The parameters are for atoms at rest. Velocities are for the γ ray of 77.3 keV. The splitting has the sign of eQVzz, for the ground level's tabulated quadrupole moment Q of +547 mb (Stone, IAEA, INDC(NDS)-0833, 2021). A site's number counts its element's sites in the structure's order.", "At Au1 the isomer shift comes out as +2.10 mm/s.", "At Au1, a coarser mesh of k-points changes the quadrupole splitting by 0.02 mm/s.", "At Au2 the isomer shift comes out as +1.49 mm/s.", "By Löwdin's projections in the DFT code, Au1's d orbitals hold 9.57 electrons, and dxy + dx²−y² − (dxz + dyz)/2 − dz² is +0.01, with z along the axis of Vzz; Au2's d orbitals hold 9.68 electrons, and dxy + dx²−y² − (dxz + dyz)/2 − dz² is −0.02, with z along the axis of Vzz. These counts move charge from anions to cations, so they compare only between sites with like neighbours, and to about 0.03 electron. A positive imbalance makes Vzz more positive, but uneven p orbitals, which aren't counted, often outweigh it.", "The isomer shift is against a source in Pt, from the density at the nucleus by a straight line that is fitted to the measured shifts of 12 sites. It misses those by nearly a fifth of their range, so the shift isn't given as a value."]}, "run_times": {"this_property": ["r²SCAN+rVV10 single point with electric field gradients (10 atoms, 1,620 k-points): 47 s on 16 vCPUs (Intel Xeon).", "r²SCAN+rVV10 single point with electric field gradients on a coarser k-mesh as a check (10 atoms, 770 k-points): 3.7 min on 4 vCPUs (Intel Xeon).", "r²SCAN+rVV10 single point (10 atoms, 360 k-points): 23 s on 16 vCPUs (AMD EPYC).", "Together these used 34 vCPU-minutes."]}}